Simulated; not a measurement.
{"formula": "Zr4RhN2", "space_group": "Cmcm", "property": "orbital make-up of the electronic states", "method": {"name": "r²SCAN, with Löwdin's projections of the states", "program": "our DFT code", "known_error": "In our tests on 61 crystals, our DFT code and VASP agreed within 0.05 eV on a centre and 1 point on a share nine times in ten, but another choice of orbitals often changes a share by 10 to 60% of itself, and typically moves a centre by 0.1 eV, or by 0.3 for an early metal's d and 0.7 for a metal's p."}, "notes": ["Our DFT code projects the states on free atoms' orbitals, made orthogonal by Löwdin's method, and our own script averages over energy, so counts and shares are approximate.", "A shell's centre is the mean energy of the middle 80% of its filled states, over all its element's atoms, and its marks are the means around their 10% and 90% points. Its count includes its share of the bonds, so a formally empty shell has one too.", "What a shell has below the lowest energy that is counted, as in the 2s bands of N, O and F, is left out, so its count can be short.", "Energies are from the Fermi level, and states are counted down to −12 eV. A shell may have gaps between its marks, so its centre is a mean and needn't be a level. Weight in a distant band can pull a mark far out, and the centre too.", "Densities of states are of both spins, and are converged to about 5%, except beside narrow peaks and in dips. Those at the Fermi level are averaged over about 0.1 eV, so beside a steep edge they take in its tail.", "The rest of the states lies in shells that aren't named, such as most elements' outer s, or in no orbital, as between the atoms. Most metals' empty p shells aren't projected on, so their neighbours' counts and shares take in part of that weight."], "structure": {"cell": {"a": 3.302, "b": 11.126, "c": 11.832}, "sites": [["Zr", "4a", 0, 0, 0], ["Zr", "4c", 0, 0.4276, 0.25], ["Zr", "8f", 0, 0.2663, 0.6077], ["Rh", "4c", 0, 0.1104, 0.25], ["N", "8f", 0, 0.3671, 0.0593]], "relaxed_in": "r²SCAN", "starting_structure": "a calculated one from the Alexandria database"}, "values": {"filled_shells": {"Zr 4d": {"electrons_per_atom": 2.7, "centre_eV": -2.66, "lower_mark_eV": -5.4, "upper_mark_eV": -0.5}, "Rh 4d": {"electrons_per_atom": 8.2, "centre_eV": -3.15, "lower_mark_eV": -4.0, "upper_mark_eV": -1.9}, "N 2p": {"electrons_per_atom": 4.1, "centre_eV": -4.83, "lower_mark_eV": -5.9, "upper_mark_eV": -3.2}}, "states_at_the_fermi_level_per_eV_per_atom": 0.45, "mean_states_per_eV_per_atom_in_ranges_from_the_fermi_level": {"−1.5 to 0 eV": 0.61, "−0.3 to 0 eV": 0.46, "0 to 0.3 eV": 0.47, "0 to 1.5 eV": 0.47}, "shares_at_the_fermi_level_percent": {"Zr 4d": 68, "Rh 4d": 16, "N 2p": 5, "the rest": 12}, "states_at_the_fermi_level_per_eV_per_atom_of_its_element": {"Zr 4d": 0.53, "Rh 4d": 0.5, "N 2p": 0.077}}, "ground_state": {"method": "r²SCAN", "program": "our DFT code", "energy_above_hull_meV_per_atom": 15, "magnetic_order": "none"}, "notes_on_the_results": {"notes": ["Within 1.5 eV of the Fermi level the density of states, per eV and atom and averaged over about 0.1 eV, is highest (0.87) at −1.00 eV. It stays above half of that from −1.58 to −0.12 eV, which reaches beyond those 1.5 eV. Within 1.5 eV of the Fermi level it is lowest (0.39) at +0.80 eV."]}, "run_times": {"this_property": ["Our DFT code, r²SCAN single point with density of states (14 atoms, 363 k-points, 2,646-point k-mesh for the density of states): 59 s on 16 vCPUs (AMD EPYC)."]}}